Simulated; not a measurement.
{"series": "on amorphous InGaZnO₄ with 6.9 OH per nm²: a precursor of Al binds at O–H and loses Me as CH₄", "what_changes": "the rest of the precursor", "about": "These values are gathered from the members' own records, and the series may have further members that aren't given here. A pair of members is compared in the methods that have both. The methods disagree on it if two put it in opposite orders, each by more than any stated margin, and it's otherwise too close to tell if one is within that margin. Signs are counted likewise. A percentage is null where the mean size is within the margin. Agreement between methods doesn't show that they're right.", "quantities": [{"quantity": "the adsorption energy, in eV", "methods_and_checks": ["Plane-wave PAW DFT on slabs in VASP 6.6.1, with no zero-point terms. A learned potential proposed the structures, r²SCAN+rVV10 converged them, and any other method is a single point on those. This sort of step missed our check against measurements. Against 4 measured apparent activation energies, of silanes with silica's OH and of water with Al–CH₃, with zero-point terms added, r²SCAN+rVV10 was off by 0.27 eV on average (31% of their mean size), and too low in 2. On the same structures the error was 0.26 eV (30%) in HSE06-D3(BJ), 0.28 eV (33%) in rev-vdW-DF2, 0.48 eV (56%) in RPBE. Of 5 differences over 0.3 eV between those cases, r²SCAN+rVV10 had the right sign in 3, and was off by 0.45 eV (55%) on average. One reference was measured in supercritical CO₂, and one is our slope through two measured rates. No barrier of a metal precursor, or on a nitride, was checked. As a rough test of energies, one molecule's ligand exchanges in r²SCAN+rVV10 released this share of a whole cycle's measured heat, which includes the film's condensation: 72% for Al₂O₃. These checks, and any counts of repeated searches, are from calculations in our DFT code, another code. On our DFT code's structures for 81 cases, VASP's barriers and energies differed from that code's by a mean 0.016 eV in r²SCAN+rVV10 (1.4% of their mean size), by 0.009 eV or less in HSE06-D3(BJ) and RPBE (under 1%), and by 0.031 eV in rev-vdW-DF2 (3%). In the 38 quickest of 64 cases that were repeated whole, r²SCAN+rVV10's values differed by a median 0.013 eV (1%). But three of those searches ended with another path or site, and had values up to fourfold, or 1.5 eV, apart. RPBE has no dispersion term, so can put a state that dispersion binds, as it does a large adsorbed molecule, far too high. The methods' agreement is therefore also counted without it."], "members": [{"member": "AlMe₂(OiPr) monomer", "note": "In its adsorbed state a bond of the surface's own has already changed. It lies at whichever site of one amorphous patch its own search chose, so a difference from another member can be that of their sites.", "r²SCAN+rVV10": -3.03, "HSE06-D3(BJ)": -2.91, "rev-vdW-DF2": -2.66, "RPBE": -1.24}, {"member": "AlMe₂Cl monomer", "note": "In its adsorbed state a bond of the surface's own has already changed. It lies at whichever site of one amorphous patch its own search chose, so a difference from another member can be that of their sites.", "r²SCAN+rVV10": -2.34, "HSE06-D3(BJ)": -2.34, "rev-vdW-DF2": -2.01, "RPBE": -0.92}], "agreement": {"margin": 0.03, "all methods but RPBE": {"on_each_member's_sign": {"agree": 2, "disagree": 0}, "on_each_pair's_order": {"agree": 1, "disagree": 0}}, "all methods": {"on_each_member's_sign": {"agree": 2, "disagree": 0}, "on_each_pair's_order": {"agree": 1, "disagree": 0}}, "HSE06-D3(BJ) against r²SCAN+rVV10": {"on_each_member's_sign": {"agree": 2, "disagree": 0}, "on_each_pair's_order": {"agree": 1, "disagree": 0}, "mean_difference": 0.06, "mean_absolute_difference_as_percent_of_the_mean_size": 2.2, "mean_absolute_difference_in_changes_between_members_as_percent_of_their_mean_size": 17.4}, "rev-vdW-DF2 against r²SCAN+rVV10": {"on_each_member's_sign": {"agree": 2, "disagree": 0}, "on_each_pair's_order": {"agree": 1, "disagree": 0}, "mean_difference": 0.35, "mean_absolute_difference_as_percent_of_the_mean_size": 13.0, "mean_absolute_difference_in_changes_between_members_as_percent_of_their_mean_size": 5.8}, "RPBE against r²SCAN+rVV10": {"on_each_member's_sign": {"agree": 2, "disagree": 0}, "on_each_pair's_order": {"agree": 1, "disagree": 0}, "mean_difference": 1.6, "mean_absolute_difference_as_percent_of_the_mean_size": 59.8, "mean_absolute_difference_in_changes_between_members_as_percent_of_their_mean_size": 53.6}}}, {"quantity": "the reaction energy, in eV", "methods_and_checks": ["Plane-wave PAW DFT on slabs in VASP 6.6.1, with no zero-point terms. A learned potential proposed the structures, r²SCAN+rVV10 converged them, and any other method is a single point on those. This sort of step missed our check against measurements. Against 4 measured apparent activation energies, of silanes with silica's OH and of water with Al–CH₃, with zero-point terms added, r²SCAN+rVV10 was off by 0.27 eV on average (31% of their mean size), and too low in 2. On the same structures the error was 0.26 eV (30%) in HSE06-D3(BJ), 0.28 eV (33%) in rev-vdW-DF2, 0.48 eV (56%) in RPBE. Of 5 differences over 0.3 eV between those cases, r²SCAN+rVV10 had the right sign in 3, and was off by 0.45 eV (55%) on average. One reference was measured in supercritical CO₂, and one is our slope through two measured rates. No barrier of a metal precursor, or on a nitride, was checked. As a rough test of energies, one molecule's ligand exchanges in r²SCAN+rVV10 released this share of a whole cycle's measured heat, which includes the film's condensation: 72% for Al₂O₃. These checks, and any counts of repeated searches, are from calculations in our DFT code, another code. On our DFT code's structures for 81 cases, VASP's barriers and energies differed from that code's by a mean 0.016 eV in r²SCAN+rVV10 (1.4% of their mean size), by 0.009 eV or less in HSE06-D3(BJ) and RPBE (under 1%), and by 0.031 eV in rev-vdW-DF2 (3%). In the 38 quickest of 64 cases that were repeated whole, r²SCAN+rVV10's values differed by a median 0.013 eV (1%). But three of those searches ended with another path or site, and had values up to fourfold, or 1.5 eV, apart. RPBE has no dispersion term, so can put a state that dispersion binds, as it does a large adsorbed molecule, far too high. The methods' agreement is therefore also counted without it."], "members": [{"member": "AlMe₂(OiPr) monomer", "note": "It lies at whichever site of one amorphous patch its own search chose, so a difference from another member can be that of their sites.", "r²SCAN+rVV10": -3.81, "HSE06-D3(BJ)": -3.64, "rev-vdW-DF2": -3.52, "RPBE": -2.51}, {"member": "AlMe₂Cl monomer", "note": "It lies at whichever site of one amorphous patch its own search chose, so a difference from another member can be that of their sites.", "r²SCAN+rVV10": -3.38, "HSE06-D3(BJ)": -3.33, "rev-vdW-DF2": -3.17, "RPBE": -2.65}], "agreement": {"margin": 0.03, "all methods but RPBE": {"on_each_member's_sign": {"agree": 2, "disagree": 0}, "on_each_pair's_order": {"agree": 1, "disagree": 0}}, "all methods": {"on_each_member's_sign": {"agree": 2, "disagree": 0}, "on_each_pair's_order": {"agree": 0, "disagree": 1}}, "HSE06-D3(BJ) against r²SCAN+rVV10": {"on_each_member's_sign": {"agree": 2, "disagree": 0}, "on_each_pair's_order": {"agree": 1, "disagree": 0}, "mean_difference": 0.11, "mean_absolute_difference_as_percent_of_the_mean_size": 3.1, "mean_absolute_difference_in_changes_between_members_as_percent_of_their_mean_size": 27.9}, "rev-vdW-DF2 against r²SCAN+rVV10": {"on_each_member's_sign": {"agree": 2, "disagree": 0}, "on_each_pair's_order": {"agree": 1, "disagree": 0}, "mean_difference": 0.25, "mean_absolute_difference_as_percent_of_the_mean_size": 7.0, "mean_absolute_difference_in_changes_between_members_as_percent_of_their_mean_size": 18.6}, "RPBE against r²SCAN+rVV10": {"on_each_member's_sign": {"agree": 2, "disagree": 0}, "on_each_pair's_order": {"agree": 0, "disagree": 1}, "mean_difference": 1.02, "mean_absolute_difference_as_percent_of_the_mean_size": 28.2, "mean_absolute_difference_in_changes_between_members_as_percent_of_their_mean_size": 132.6}}}]}